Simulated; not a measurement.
{"formula": "Sc2OsIr", "space_group": "Fm-3m", "property": "orbital make-up of the electronic states", "method": {"name": "r²SCAN, with Löwdin's projections of the states", "program": "our DFT code", "known_error": "In our tests on 61 crystals, our DFT code and VASP agreed within 0.05 eV on a centre and 1 point on a share nine times in ten, but another choice of orbitals often changes a share by 10 to 60% of itself, and typically moves a centre by 0.1 eV, or by 0.3 for an early metal's d and 0.7 for a metal's p."}, "notes": ["Our DFT code projects the states on free atoms' orbitals, made orthogonal by Löwdin's method, and our own script averages over energy, so counts and shares are approximate.", "A shell's centre is the mean energy of the middle 80% of its filled states, over all its element's atoms, and its marks are the means around their 10% and 90% points. Its count includes its share of the bonds, so a formally empty shell has one too.", "Energies are from the Fermi level, and states are counted down to −12 eV, or −17 for Sc 3d. A shell may have gaps between its marks, so its centre is a mean and needn't be a level. Weight in a distant band can pull a mark far out, and the centre too.", "Densities of states are of both spins, and are converged to about 5%, except beside narrow peaks and in dips. Those at the Fermi level are averaged over about 0.1 eV, so beside a steep edge they take in its tail.", "The rest of the states lies in shells that aren't named, such as most elements' outer s, or in no orbital, as between the atoms. Most metals' empty p shells aren't projected on, so their neighbours' counts and shares take in part of that weight.", "The d shell of Sc is wide enough to take in part of the neighbours' states, so its weight in the filled states and at the Fermi level can be too high.", "These states are calculated without spin–orbit coupling, which would split Ir 5d and Os 5d."], "values": {"filled_shells": {"Sc 3d": {"electrons_per_atom": 1.9, "centre_eV": -2.18, "lower_mark_eV": -4.1, "upper_mark_eV": -0.5}, "Os 5d": {"electrons_per_atom": 7.3, "centre_eV": -1.71, "lower_mark_eV": -3.6, "upper_mark_eV": -0.6}, "Ir 5d": {"electrons_per_atom": 8.1, "centre_eV": -2.56, "lower_mark_eV": -3.8, "upper_mark_eV": -0.9}}, "states_at_the_fermi_level_per_eV_per_atom": 0.47, "mean_states_per_eV_per_atom_in_ranges_from_the_fermi_level": {"−1.5 to 0 eV": 1.28, "−0.3 to 0 eV": 0.55, "0 to 0.3 eV": 0.4, "0 to 1.5 eV": 0.21}, "shares_at_the_fermi_level_percent": {"Sc 3d": 43, "Os 5d": 17, "Ir 5d": 10, "the rest": 30}, "states_at_the_fermi_level_per_eV_per_atom_of_its_element": {"Sc 3d": 0.4, "Os 5d": 0.32, "Ir 5d": 0.18}}, "structure": {"cell": {"a": 6.408}, "sites": [["Sc", "8c", 0.25, 0.25, 0.25], ["Os", "4a", 0, 0, 0], ["Ir", "4b", 0.5, 0.5, 0.5]], "relaxed_in": "r²SCAN", "starting_structure": "a calculated one from the Materials Project"}, "ground_state": {"method": "r²SCAN", "program": "our DFT code", "energy_above_hull_meV_per_atom": 15, "magnetic_order": "none"}, "notes_on_the_results": {"notes": ["Within 1.5 eV of the Fermi level the density of states, per eV and atom and averaged over about 0.1 eV, is highest (2.06) at −1.35 eV. It stays above half of that from −1.68 to −0.48 eV, which reaches beyond those 1.5 eV. Within 1.5 eV of the Fermi level it is lowest (0.058) at +1.15 eV."]}, "run_times": {"this_property": ["Our DFT code, r²SCAN single point with density of states (4 atoms, 10×10×10 k-mesh, 18×18×18 k-mesh for the density of states): 6 s on 4 vCPUs (AMD EPYC)."]}}